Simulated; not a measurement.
{"formula": "Ba4ZnIn2", "space_group": "I4/mmm", "property": "Bader charges", "method": {"name": "r²SCAN, with Bader's analysis of the density", "program": "our DFT code", "known_error": "In our tests on over 100 crystals, our DFT code's and VASP's mean charges of an element differed by 0.01 e in the median, and by about 0.3 e at most, in perchlorates, where our DFT code's match a calculation with all the electrons."}, "notes": ["A Bader charge is not an oxidation state: in a salt it's usually smaller, and in an alloy it also counts how the atoms share the space.", "Our own script averages the atoms' charges, and gives any maximum of the density on a bond between two like atoms of a non-metal or metalloid to those atoms.", "Electrons between the atoms, as in an electride, count as an atom's unless the density has a maximum there."], "values": {"mean_charges_e": {"Ba": 1.04, "Zn": -1.17, "In": -1.5}, "mean_basin_volumes_Å3": {"Ba": 35.6, "Zn": 46.4, "In": 53.7}}, "structure": {"cell": {"a": 8.475, "c": 8.251}, "sites": [["Ba", "8f", 0.25, 0.25, 0.25], ["Zn", "2a", 0, 0, 0], ["In", "4c", 0, 0.5, 0]], "relaxed_in": "r²SCAN", "starting_structure": "a calculated one from the Alexandria database"}, "ground_state": {"method": "r²SCAN", "program": "our DFT code", "energy_above_hull_meV_per_atom": 67, "magnetic_order": "none"}, "run_times": {"this_property": ["Our DFT code, r²SCAN single point with Bader charges (7 atoms, 7×7×7 k-mesh): 23 s on 4 vCPUs (Intel Xeon)."]}}